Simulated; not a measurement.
{"formula": "LiMgInF6", "space_group": "P4_2nm", "property": "band gap", "method": {"name": "HSE06, without phonons or spin–orbit coupling, but for the values that name the coupling", "program": "dft"}, "values": {"band_gap_eV": 7.63, "gap_type": "direct", "valence_top_at": "Γ", "conduction_bottom_at": "Γ", "least_direct_gap_eV": 7.63, "band_gap_with_spin_orbit_eV": 7.63}, "structure": {"cell": {"a": 4.741, "c": 9.365}, "sites": [["Li", "2a", 0, 0, 0], ["Mg", "2a", 0, 0, 0.3309], ["In", "2a", 0, 0, 0.6661], ["F", "4c", 0.1906, 0.1906, 0.1693], ["F", "4c", 0.1963, 0.1963, 0.4927], ["F", "4c", 0.2041, 0.2041, 0.8331]], "relaxed_in": "r²SCAN", "starting_structure": "a calculated one from the Alexandria database"}, "ground_state": {"method": "r²SCAN", "program": "dft", "energy_above_hull_meV_per_atom": 11, "band_gap_eV": 6.14, "magnetic_order": "none"}, "notes_on_the_results": {"notes": ["Spin–orbit coupling doesn't change the gap in r²SCAN on this structure, and so is taken not to change HSE06's.", "The remaining notes are on the crystal's structure and ground state.", "The crystal lies 11 meV per atom above another structure of this formula, one from our own calculations in space group P312."], "on_the_method": {"known_error": "In our tests on 19 halides to which it gave over 6 eV, HSE06 was 2 eV narrower than the measured gap on average."}}, "run_times": {"this_property": ["HSE06 single point (18 atoms, 32 k-points): 12 s on 16 vCPUs (AMD EPYC).", "r²SCAN+SOC single point with band energies (18 atoms, 75 k-points, with a search for the band edges over many further k-points): 26 s on 16 vCPUs (AMD EPYC).", "Together these used 10 vCPU-minutes.", "Of these, the runs added for a study of the band edges with spin–orbit coupling (methods run: r²SCAN+SOC) used 6.9 vCPU-minutes.", "A calculation may also rest on runs that weren't added for it."]}}